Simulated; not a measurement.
{"formula": "Fr2RbTaTe4", "space_group": "I-42m", "property": "refractive index and optical absorption", "method": {"name": "r²SCAN+rVV10 by independent particles, moved to HSE06's gap, without excitons, local fields, phonons or spin–orbit coupling", "program": "dft", "known_error": "In our tests on 54 crystals with direct gaps over 1.2 eV, it missed the refractive index measured below the gap by 3% on average, while Abbe numbers were about a quarter too high, and absorption near the edge was often only half the measured."}, "notes": ["If p, d or f levels of Te form a band edge, spin–orbit coupling mixes them, which can brighten a weak or forbidden transition, though not one that parity forbids, and can shrink the spread between polarisations.", "The onsets share the error of HSE06's gap. In our tests on 150 semiconductors to which it gave 1 to 4 eV, HSE06 missed the measured gap by 0.3 eV on average, and was up to about 1 eV too narrow in ionic ones.", "Coordinates of k are in the reciprocal axes of the conventional cell.", "The remaining notes are on the crystal's structure and ground state.", "Nearly all the compounds of Fr from which the hull is built are copies of like elements' compounds, so a missing competing phase is likelier than usual.", "The gap in r²SCAN+rVV10 is typically 20 to 30% too narrow, by our tests.", "With spin–orbit coupling a gap in r²SCAN+rVV10 is usually too narrow, so it needn't be nearer the real one than the gap without."], "caution": "Some of these results are doubtful; see the notes after them.", "values": {"refractive_index_at_long_wavelengths": 2.27, "electronic_permittivity": 5.13, "refractive_index_at_589_nm": 2.67, "refractive_index_at_589_nm_by_polarisation": {"across c": 2.71, "along c": 2.59}, "birefringence_at_long_wavelengths": 0.019, "birefringence_at_589_nm": 0.117, "abbe_number": null, "onset_of_direct_absorption_at_1_per_μm_eV": 2.15, "onset_above_band_gap_eV": 0.02, "onset_of_direct_absorption_at_10_per_μm_eV": 2.58, "direct_absorption_at_589_nm_per_μm": 0, "efficiency_of_an_ideal_solar_cell_0.5_μm_thick_by_direct_absorption_percent": 19.3}, "structure": {"cell": {"a": 9.261, "c": 8.704}, "sites": [["Fr", "4c", 0, 0.5, 0], ["Rb", "2a", 0, 0, 0], ["Ta", "2b", 0, 0, 0.5], ["Te", "8i", 0.1634, 0.1634, 0.3257]], "relaxed_in": "r²SCAN+rVV10", "starting_structure": "a guess, made by putting other elements into another crystal's structure, with its cell estimated from like compounds, by learned potentials and a fit to DFT's volumes"}, "ground_state": {"method": "r²SCAN+rVV10", "program": "dft", "energy_above_hull_meV_per_atom": 13, "magnetic_order": "none"}, "notes_on_the_results": {"notes": ["Every transition is moved up by 0.44 eV, which makes the least direct gap 2.13 eV, as in HSE06. That is also its band gap.", "The transition across r²SCAN+rVV10's least direct gap, at the zone-boundary point k = (1, 0, 0), is weak: its Kane energy 2|p|²/m is 0.75 eV, as a mean over polarisations (1.1 across c and 0.00 along c). Several states lie at each end, and the Kane energy is summed over those at one end. The first transition at that point whose mean Kane energy is 1 eV or more lies 1.12 eV higher.", "Some polarisation reaches 1 per μm at 2.14 eV, and at 2.25 eV all of them do, a spread of 0.11 eV. By axis, it is first reached at 2.14 eV across c and 2.25 eV along c.", "Up to 9 eV, the mean ε₂, smoothed by 0.1 eV, has 6 peaks, of which the lowest in energy and the most prominent are 5.0 at 3.0 eV, 7.8 at 3.6 eV, 4.7 at 4.3 eV and 8.8 at 6.2 eV.", "The mean index rises by 0.3087 from 656 to 486 nm, for an Abbe number of 5.4, which doesn't count, since the crystal absorbs at or near those wavelengths.", "Sunlight (AM1.5G) offers 11.9 mA/cm² above the band gap of 2.13 eV, of which a film 500 nm thick on a mirror, with no reflection at its front, absorbs 11.5. With only the radiative loss of a perfect absorber with that gap, a film's efficiency would be 19.3%.", "Spin–orbit coupling, which is left out, narrows the least direct gap by 0.16 eV, and may move the onsets by as much. The absorption at 589 nm could then be much stronger."]}, "run_times": {"this_property": ["HSE06 single point with band energies (8 atoms, 3×3×3 k-mesh, bands at 4 k-points): 41 s on 32 vCPUs (Intel Xeon).", "r²SCAN+rVV10 single point with independent-particle optics, 2 runs (8 atoms, 45 k-points): 57 s (1 k-point for the optics, 25 empty bands) and 5.0 min (67 empty bands, k·p interpolation between the k-points) on 4 vCPUs (Intel Xeon).", "Together these used 45 vCPU-minutes."]}}